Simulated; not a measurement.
{"formula": "SrTa2O6", "space_group": "Pnma", "property": "the band gap in LAK, TASK, mTASK or HLE17, semilocal stand-ins for a hybrid", "method": {"name": "a meta-GGA made for gaps, starting from the crystal as relaxed in r²SCAN", "program": "VASP 6.6.1", "settings": {"functional": "HLE17"}, "run_in": "HLE17", "in_general": "Each meta-GGA is self-consistent on the ground state's structure and magnetic order, without spin–orbit coupling. Against measured gaps, our mean signed errors for s–p semiconductors and for insulators over 4.5 eV were: TASK +0.1 and −0.5 eV, mTASK +0.4 and +0.5, LAK −0.2 and −2.4, HLE17 −0.3 and −1.7, and r²SCAN −0.6 and −2.5. All were low for oxides with empty d shells, and TASK averaged −0.7 in oxides and fluorides. VASP gives the levels, and our own scripts find the band edges. Any check in GPAW calls Libxc through a wrapper of our own for LAK and HLE17, and makes some of its PAW files afresh.", "caveats": ["HLE17's authors scaled its exchange and correlation empirically, partly to match semiconductors' measured band gaps, and this crystal may have been among those used."]}, "values": {"band_gap_in_HLE17_in_eV": 3.35, "excess_of_the_least_direct_gap_over_the_band_gap_in_HLE17_in_eV": 0}, "structure": {"cell": {"a": 11.044, "b": 7.638, "c": 5.625}, "sites": [["Sr", "4c", 0.0394, 0.25, 0.0378], ["Ta", "8d", 0.1426, 0.5043, 0.5354], ["O", "4c", 0.1461, 0.25, 0.4695], ["O", "4c", 0.3702, 0.25, 0.1384], ["O", "8d", 0.0242, 0.5337, 0.2819], ["O", "8d", 0.2134, 0.0489, 0.859]], "relaxed_in": "r²SCAN", "starting_structure": "a measured one from the Crystallography Open Database"}, "notes_on_the_results": {"notes": ["Band gap in HLE17, by VASP, on the structure that r²SCAN gave: 3.35 eV, direct, at Γ.", "Band gap in r²SCAN itself, by our DFT code in the ground state: 3.83 eV, direct, at Γ."]}, "run_times": {"this_calculation": ["VASP, HLE17 ground state and band-edge search (36 atoms, 24 k-points): 23 min on 16 vCPUs (AMD EPYC)."]}}